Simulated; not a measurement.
{"formula": "NaBaBS3", "space_group": "C2/m", "property": "electric field gradients and quadrupole couplings", "method": {"name": "r²SCAN", "program": "dft", "known_error": "In our tests on 74 crystals, 83 quadrupole couplings of various elements lay typically 10% from the measured ones, and within 25% four times in five, though small ones can be far off."}, "notes": ["The gradients are for atoms at rest. Vzz is the tensor's principal value of largest size. A coupling is the size of eQVzz/h, for the isotope's tabulated quadrupole moment Q (Stone, IAEA, INDC(NDS)-0833, 2021). A site's number counts its element's sites in the structure's order.", "The remaining notes are on the crystal's structure and ground state.", "The gap in r²SCAN is typically 20 to 30% too narrow, by our tests."], "caution": "Some of these results are doubtful; see the notes after them.", "values": {"sites": {"Na1": {"Vzz_1e21_V_per_m2": 0.49, "asymmetry": 0.52, "isotope": "23Na", "quadrupole_coupling_size_MHz": 1.22, "highest_NQR_line_MHz": 0.638}, "Na2": {"Vzz_1e21_V_per_m2": 0.159, "asymmetry": 0.45, "isotope": "23Na", "quadrupole_coupling_size_MHz": 0.4, "highest_NQR_line_MHz": 0.207}, "Ba": {"Vzz_1e21_V_per_m2": 4.23, "asymmetry": 0.14, "isotope": "137Ba", "quadrupole_coupling_size_MHz": 24.1, "highest_NQR_line_MHz": 12.1}, "B": {"Vzz_1e21_V_per_m2": 2.4, "asymmetry": 0.02, "Vzz_axis": "at 89° to its shortest bond (to S)", "isotope": "11B", "quadrupole_coupling_size_MHz": 2.36, "highest_NQR_line_MHz": 1.18}, "S1": {"Vzz_1e21_V_per_m2": 8.52, "asymmetry": 0.88, "isotope": "33S", "quadrupole_coupling_size_MHz": 14.3, "highest_NQR_line_MHz": 8.03}, "S2": {"Vzz_1e21_V_per_m2": -7.83, "asymmetry": 0.97, "isotope": "33S", "quadrupole_coupling_size_MHz": 13.1, "highest_NQR_line_MHz": 7.52}}}, "structure": {"cell": {"a": 11.573, "b": 6.745, "c": 7.304, "beta": 103.67}, "sites": [["Na", "2a", 0, 0, 0], ["Na", "2c", 0, 0, 0.5], ["Ba", "4i", 0.3354, 0, 0.2721], ["B", "4i", 0.3324, 0, 0.748], ["S", "4i", 0.1958, 0, 0.8308], ["S", "8j", 0.1, 0.2692, 0.2994]], "relaxed_in": "r²SCAN", "starting_structure": "a calculated one from the Open Quantum Materials Database"}, "ground_state": {"method": "r²SCAN", "program": "dft", "energy_above_hull_meV_per_atom": 0, "magnetic_order": "none"}, "notes_on_the_results": {"notes": ["By Löwdin's projections, B's p orbital along the axis of Vzz holds 0.63 electrons, and the two across it 0.83 each on average. These counts move charge from anions to cations, so they compare only between sites with like neighbours, and to about 0.03 electron. In our tests an imbalance of under 0.2 electron followed the gradient poorly.", "Where the asymmetry is near 1, Vzz's sign and axis say little."]}, "run_times": {"this_property": ["r²SCAN single point with electric field gradients (12 atoms, 144 k-points): 21 s on 4 vCPUs (Intel Xeon).", "r²SCAN single point (12 atoms, 144 k-points): 28 s on 4 vCPUs (Intel Xeon).", "Together these used 3.3 vCPU-minutes."]}}